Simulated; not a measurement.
{"formula": "Tl2ReBr6", "space_group": "Fm-3m", "property": "band gap", "method": {"name": "HSE06, without phonons or spin–orbit coupling", "program": "dft", "known_error": "In our one test on a magnet of a 4d or 5d metal HSE06's gap was about 2 eV wider than the measured one, and in 44 magnetic insulators of 3d metals it missed by 0.7 eV on average."}, "notes": ["Whether the gap is direct is judged in the zone of the magnetic cell, which is twice as large as the crystal's primitive cell and folds its bands.", "Spin–orbit coupling, which is left out, may change this gap.", "The remaining notes are on the crystal's structure and ground state.", "The magnetic orders were compared without spin–orbit coupling, which is strong on Re, and can change which is lowest.", "r²SCAN+rVV10 can choose the wrong magnetic order, or give one to a crystal that really has none."], "caution": "The crystal's structure or ground state is in some doubt; see the notes after the results.", "structure": {"cell": {"a": 10.238}, "sites": [["Tl", "8c", 0.25, 0.25, 0.25], ["Re", "4a", 0, 0, 0], ["Br", "24e", 0.2447, 0, 0]], "relaxed_in": "r²SCAN+rVV10", "starting_structure": "a calculated one, made by putting other elements into a structure from the Materials Project or the Crystallography Open Database and relaxing it with the learned potential PET-OMat"}, "values": {"band_gap_eV": 2.43, "gap_type": "indirect", "least_direct_gap_eV": 2.74, "band_gap_with_spin_orbit_eV": null}, "ground_state": {"method": "r²SCAN+rVV10", "program": "dft", "energy_above_hull_meV_per_atom": 0, "band_gap_eV": 1.47, "band_gap_with_spin_orbit_eV": 1.4, "magnetic_order": "antiferromagnetic"}, "notes_on_the_results": {"notes": ["HSE06 with spin–orbit coupling isn't set up here for magnets. The change that the coupling makes in r²SCAN+rVV10 would leave a gap of 2.36 eV, but what it does to this partly filled shell there needn't hold in HSE06.", "The remaining notes are on the crystal's structure and ground state.", "In its magnetic order, a distortion strains the crystal by up to 0.3%, which is averaged out in the structure that is given."]}, "run_times": {"this_property": ["HSE06 single point with band energies (18 atoms, 18 k-points, bands at 5 k-points, spin-polarised): 18 s on 16 vCPUs (AMD EPYC)."]}}